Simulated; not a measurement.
{"title": "GeH₄(g) + H* → GeH₃* + H₂(g), at a surface Si atom on H-covered Si₀.₅Ge₀.₅(001)-2×1, strained to the lattice of Si (−2.0%)", "sort": "exchange with a surface group", "process": "epitaxy on Si₀.₅Ge₀.₅ from the vapour, or its doping, pretreatment or contamination", "equation": "GeH₄(g) + H* → GeH₃* + H₂(g)", "surface": "H-covered Si₀.₅Ge₀.₅(001)-2×1, strained to the lattice of Si (−2.0%): rows of dimers, eight to a cell. Each dangling bond bears H. The site is a surface Si atom. In the equation, * marks a group on the surface.", "molecules": ["germane"], "series": [{"series": "exchange with a surface group, as the crystal changes (reaction: GeH₄(g) + H* → GeH₃* + H₂(g); face: (001)-2×1; cover of the other sites: H; strain: that of growth on Si; at a surface Si atom)", "what_changes": "the crystal", "here": "Si₀.₅Ge₀.₅"}, {"series": "exchange with a surface group, as the reaction changes (crystal: Si₀.₅Ge₀.₅; face: (001)-2×1; cover of the other sites: H; strain: that of growth on Si; at a surface Si atom)", "what_changes": "the reaction", "here": "GeH₄(g) + H* → GeH₃* + H₂(g)"}], "method": {"slab": "The slab has 7 atomic layers, and was built, before its strain, at the weighted mean of the r²SCAN+rVV10 lattice constants of Si and Ge. Its atoms are in one fixed random arrangement, apart from the site's, and other arrangements would give other values. Its lowest two layers are held, as is the underside's ending of H. The top's reconstruction and cover were chosen, and weren't tested against others. For this record DFT relaxed all but the 64 held atoms of the slab's 160 (Ge₅₅Si₅₇H₄₈), in a periodic cell of 15.37 by 15.37 Å at 90° (2.36 nm²) that is 30 Å high.", "dft": "Plane-wave PAW DFT in our DFT code, with a cutoff of 510 eV (around which the plane waves fade out), the single k-point (0.25, 0.25), Gaussian smearing of 0.02 eV and a dipole correction. Each gas is one molecule in a box, at the same cutoff. Structures were converged on r²SCAN+rVV10's own forces, to 0.03 eV/Å unless a doubt says otherwise, by our optimiser, in which a learned potential only chooses the next point. Each energy is then a single point with a search for lower electronic states, magnetic ones included. The values in HSE06-D3(BJ), rev-vdW-DF2, RPBE and ωB97M-V are such single points on r²SCAN+rVV10's structures, and not those methods' own minima or saddles. RPBE has no dispersion term, so can put a state that dispersion binds, as it does a large adsorbed molecule, far too high.", "search": "Paths were searched with the potential PET-MAD (PET-MAD-S 1.6, learned from r²SCAN without spin), with D3(BJ) added. From 2 choices of reacting atoms it relaxed 144 poses with the bonds half made, tried to climb from 17 of them to saddles, and drove the bonds from 10 other starts, and found 10 paths, repeats included. The choices were of these sorts: the two bonds swap partners; the molecule's Ge atom gives one of its own H atoms to the leaving group, and takes the surface's. 5 of the lowest paths were then tried in DFT. The record gives one that runs downhill from the gas if there is one, and otherwise the lowest, preferring those without side reactions. Each saddle has a negative curvature in DFT, and was followed down on both sides. A lower path, or another reaction altogether, may exist. Any barrier between the gas and the path's start wasn't searched for in DFT.", "clusters": "A value “on a cluster” is the slab's in ωB97M-V, plus the named method's less ωB97M-V's on H14Ge2Si3, which is cut from each structure around the reacting atoms, with H on its 8 cut bonds. A gas is its own cluster. Those runs are our DFT code's, all-electron and scalar-relativistic, with the functionals in x2c-TZVPPall with added diffuse functions, and with no counterpoise correction. CCSD(T) is on restricted Hartree–Fock orbitals, with a frozen core and frozen natural orbitals, in x2c-TZVPPall, and MP2 adds the step to x2c-QZVPPall with diffuse functions, without extrapolating. Whatever the cluster leaves out, such as most of a molecule's binding by dispersion, stays the hybrid's. As a test of the cut, the change from r²SCAN+rVV10 to ωB97M-V in the barrier differs by 0.01 eV between cluster and slab, or 0% of that value.", "zero_point_terms": "They are harmonic, from the vibrations of 11 atoms at and around the reacting bonds, with all the others held. Each is for r²SCAN+rVV10's own states, and needn't suit a method whose value is between others.", "warnings": "The optimiser's points go through the program's interface for dynamics, which can warn of a trajectory's energy whenever the search jumps to an unrelated structure. A real change of electronic state at a given structure shows against its single point, and is then listed as a doubt."}, "known_errors": ["This sort of step hasn't been checked against measurements. Where 17 of our saddles' energies from the gas were set against experiments, mostly for small molecules on silicon and metals, r²SCAN+rVV10 was off by 0.38 eV on average (70% of their mean size), and too low in 16. On the same structures the error was 0.30 eV (55%) in rev-vdW-DF2, 0.28 eV (51%) in RPBE.", "In 94 random steps of this kind, a second search with two to four times the tries found a path more than 0.1 eV lower, or one with no barrier, in 6, where barriers averaged 1.0 eV. Six slower ones hadn't ended, and neither search can find a mechanism that wasn't among its routes.", "On our structures, mostly of non-metals, VASP's single points repeated 133 of r²SCAN+rVV10's barriers to 0.008 eV on average (1% of their mean size), and 159 reaction energies to 0.012 eV (1%). A finer k-mesh moved such values by under 0.01 eV on average (under 1%), and by 0.17 eV at most.", "Energies are electronic ones, extrapolated to no smearing, with no zero-point, thermal or entropy terms and no spin–orbit coupling. They hold for this slab and coverage, and the slab's size wasn't varied for this case."], "doubts": ["Some of these results are doubtful; see the notes after them."], "reacting_bonds": {"site_and_mechanism": "the molecule's Ge atom gives one of its own H atoms to the leaving group, and takes the surface's", "bonds_to_form": ["Ge161–Si11", "Ge161–H159", "H163–H162"], "bonds_to_break": ["Ge161–H162", "Ge161–H163", "Si11–H159"]}, "outcome": "Three saddles were found on the path.", "values": [{"quantity": "barrier", "definition": "The energy of saddle 1 less that of the path's start. It's the path's largest rise from a minimum to a later saddle.", "eV": {"r²SCAN+rVV10": 2.08, "CCSD(T) on a cluster": 2.23, "HSE06-D3(BJ)": 2.16, "rev-vdW-DF2": 1.93, "RPBE": 1.98, "ωB97M-V": 2.26}, "agreement": "The slab's 4 methods with dispersion span 0.33 eV, or 16% of r²SCAN+rVV10's value.", "zero_point_term_to_add_eV": {"r²SCAN+rVV10": -0.12}}, {"quantity": "saddle's energy from the gas", "definition": "The energy of saddle 1 less that of the reactants apart. It's negative where the saddle lies below the gas's level.", "eV": {"r²SCAN+rVV10": 1.88, "CCSD(T) on a cluster": 1.96, "HSE06-D3(BJ)": 1.84, "rev-vdW-DF2": 1.74, "RPBE": 2.15, "ωB97M-V": 1.98}, "agreement": "The slab's 4 methods with dispersion agree on the sign, and span 0.24 eV, or 13% of r²SCAN+rVV10's value. RPBE, without dispersion, has the same sign as r²SCAN+rVV10.", "zero_point_term_to_add_eV": {"r²SCAN+rVV10": -0.09}}, {"quantity": "reverse barrier", "definition": "The energy of saddle 1 less that of the path's end. It's the largest such rise on the way back from the path's end.", "eV": {"r²SCAN+rVV10": 2.21, "CCSD(T) on a cluster": 2.31, "HSE06-D3(BJ)": 2.32, "rev-vdW-DF2": 2.11, "RPBE": 2.16, "ωB97M-V": 2.3}, "agreement": "The slab's 4 methods with dispersion span 0.21 eV, or 10% of r²SCAN+rVV10's value.", "zero_point_term_to_add_eV": {"r²SCAN+rVV10": -0.04}}, {"quantity": "largest rise", "definition": "Each method's own largest rise from one state to a later one, between the reactants and the products, among the states that it calculated. In r²SCAN+rVV10 it's from the path's start to saddle 1.", "eV": {"r²SCAN+rVV10": 2.08, "CCSD(T) on a cluster": 2.23, "HSE06-D3(BJ)": 2.16, "rev-vdW-DF2": 1.93, "RPBE": 2.15, "ωB97M-V": 2.26}, "agreement": "The slab's 4 methods with dispersion span 0.33 eV, or 16% of r²SCAN+rVV10's value.", "zero_point_term_to_add_eV": {"r²SCAN+rVV10": -0.12}}, {"quantity": "adsorption energy", "definition": "The energy of the path's start less that of the reactants apart. It's negative where the gas binds, before it reacts. Only places near the reacting sites were searched.", "eV": {"r²SCAN+rVV10": -0.2, "CCSD(T) on a cluster": -0.27, "HSE06-D3(BJ)": -0.32, "rev-vdW-DF2": -0.2, "RPBE": 0.18, "ωB97M-V": -0.28}, "agreement": "The slab's 4 methods with dispersion agree on the sign, and span 0.12 eV, or 60% of r²SCAN+rVV10's value. RPBE, without dispersion, has the opposite sign to r²SCAN+rVV10.", "zero_point_term_to_add_eV": {"r²SCAN+rVV10": 0.03}}, {"quantity": "reaction energy", "definition": "The energy of the products apart less that of the reactants apart. It's negative where the step releases energy. The surface after was relaxed from this path's end, and may not be in its lowest form.", "eV": {"r²SCAN+rVV10": -0.31, "CCSD(T) on a cluster": -0.3, "HSE06-D3(BJ)": -0.42, "rev-vdW-DF2": -0.35, "RPBE": -0.1, "ωB97M-V": -0.26}, "agreement": "The slab's 4 methods with dispersion agree on the sign, and span 0.16 eV, or 52% of r²SCAN+rVV10's value. RPBE, without dispersion, has the same sign as r²SCAN+rVV10.", "zero_point_term_to_add_eV": {"r²SCAN+rVV10": -0.11}}, {"quantity": "reaction energy before anything leaves", "definition": "The energy of the path's end less that of the reactants apart.", "eV": {"r²SCAN+rVV10": -0.33, "CCSD(T) on a cluster": -0.35, "HSE06-D3(BJ)": -0.48, "rev-vdW-DF2": -0.37, "RPBE": 0.0, "ωB97M-V": -0.32}, "agreement": "The slab's 4 methods with dispersion agree on the sign, and span 0.16 eV, or 48% of r²SCAN+rVV10's value.", "zero_point_term_to_add_eV": {"r²SCAN+rVV10": -0.05}}, {"quantity": "desorption energy of what leaves", "definition": "The energy of the products apart less that of the path's end. It includes the surface's relaxation afterwards, and no barrier to it was searched for.", "eV": {"r²SCAN+rVV10": 0.03, "CCSD(T) on a cluster": 0.05, "HSE06-D3(BJ)": 0.06, "rev-vdW-DF2": 0.03, "RPBE": -0.1, "ωB97M-V": 0.06}, "agreement": "The slab's 4 methods with dispersion agree on the sign, and span 0.03 eV.", "zero_point_term_to_add_eV": {"r²SCAN+rVV10": -0.05}}], "rate_constants": {"about": "log₁₀ of rates in s⁻¹ over one saddle at one site, by harmonic transition-state theory. Each takes its method's energies, and r²SCAN+rVV10's quantum vibrations of the atoms that the zero-point terms cover, with those under 50 cm⁻¹ raised to that. The spread is that of the methods with dispersion. It isn't the whole error, since tunnelling, other paths, anharmonic motion and the other atoms' entropy are left out. None is given where a barrier is too low for the theory, or from a molecule that the method binds by under 3kT. They haven't been checked against measurements, and aren't rates of growth or etching.", "tables": [{"of": "From the gas over saddle 1. It's for a free site and an ideal gas at 1 Torr, and holds while adsorbed molecules mostly desorb again. None is given where they would mostly fill the site.", "rates": [{"celsius": 400, "log10_per_second": {"r²SCAN+rVV10": -9.2, "CCSD(T) on a cluster": -9.9, "HSE06-D3(BJ)": -9.0, "rev-vdW-DF2": -8.2, "RPBE": -11.3, "ωB97M-V": -10.0}, "spread_in_decades": 1.8}, {"celsius": 600, "log10_per_second": {"r²SCAN+rVV10": -5.9, "CCSD(T) on a cluster": -6.4, "HSE06-D3(BJ)": -5.7, "rev-vdW-DF2": -5.1, "RPBE": -7.5, "ωB97M-V": -6.5}, "spread_in_decades": 1.4}, {"celsius": 800, "log10_per_second": {"r²SCAN+rVV10": -3.8, "CCSD(T) on a cluster": -4.2, "HSE06-D3(BJ)": -3.6, "rev-vdW-DF2": -3.1, "RPBE": -5.1, "ωB97M-V": -4.3}, "spread_in_decades": 1.2}, {"celsius": 1000, "log10_per_second": {"r²SCAN+rVV10": -2.3, "CCSD(T) on a cluster": -2.6, "HSE06-D3(BJ)": -2.1, "rev-vdW-DF2": -1.7, "RPBE": -3.4, "ωB97M-V": -2.7}, "spread_in_decades": 1.0}]}, {"of": "From the path's start over saddle 1. The molecule can desorb instead, so this doesn't rank gases by how readily they react.", "rates": [{"celsius": 400, "log10_per_second": {"r²SCAN+rVV10": null, "CCSD(T) on a cluster": -2.6, "HSE06-D3(BJ)": -2.1, "rev-vdW-DF2": null, "RPBE": null, "ωB97M-V": -2.8}}, {"celsius": 600, "log10_per_second": {"r²SCAN+rVV10": null, "CCSD(T) on a cluster": 1.1, "HSE06-D3(BJ)": 1.5, "rev-vdW-DF2": null, "RPBE": null, "ωB97M-V": 1.0}}, {"celsius": 800, "log10_per_second": {"r²SCAN+rVV10": null, "CCSD(T) on a cluster": null, "HSE06-D3(BJ)": 3.8, "rev-vdW-DF2": null, "RPBE": null, "ωB97M-V": null}}]}]}, "notes": ["Where two minima follow each other on the path, the saddle between them wasn't located. They can differ in conformation or in bonding."], "states": {"about": "All of these are r²SCAN+rVV10's, unless a key names another method. An atom's number is its place in the cell, and a bonded neighbour is any atom within about 1.3 times the sum of the covalent radii, which at a saddle can be a mere contact. Energies count from the surface before the step, with any arriving gas far away. An imaginary wavenumber is from DFT's curvature along a direction that the optimiser's model gave, so its size is a lower limit. Stiff vibrations are the harmonic ones above 1300 cm⁻¹, of the atoms around the reacting bonds alone. Bader's charges are left out where their basins were doubtful, and on a slab with covalent bonds between like atoms, where their signs can mislead. Löwdin's are on another scale, and are too positive by the electrons that their orbitals miss, as their mean shows. A slab's gap and edges are those of the whole thin slab at its k-points, surface states and underside included, so they aren't the material's own. Those points omit Γ, so they can overstate even the slab's gap, and serve only to compare states. Where a molecule has no bound empty level, its LUMO is a state of its box. The dipole is the whole cell's, and is positive where its positive end is on top.", "in_order": [{"state": "the surface before the step", "is": "a minimum", "lengths_Å": {"Si11–H159": 1.49}, "stiff_vibrations_per_cm": [2157, 2164], "bonded_neighbours_Å": {"Si11": "H159 1.49, Si27 2.34, Si12 2.39, Ge23 2.38", "H159": "Si11 1.49"}, "loewdin_charges_e": {"Si11": 0.17, "H159": -0.04, "mean of all atoms": 0.03}, "gap_eV": {"r²SCAN+rVV10": 1.87, "HSE06-D3(BJ)": 2.3}, "band_edges_from_the_vacuum_eV": {"r²SCAN+rVV10": {"highest_filled": -5.06, "lowest_empty": -3.19}, "HSE06-D3(BJ)": {"highest_filled": -5.27, "lowest_empty": -2.97}}, "dipole_e_Å": 0.24}, {"state": "the arriving gas", "is": "a molecule of GeH₄", "lengths_Å": {"H163–H162": 2.48, "Ge161–H162": 1.52, "Ge161–H163": 1.52}, "stiff_vibrations_per_cm": [2165, 2175, 2176, 2176], "bonded_neighbours_Å": {"Ge161": "H162 1.52, H165 1.52, H164 1.52, H163 1.52", "H162": "Ge161 1.52", "H163": "Ge161 1.52"}, "loewdin_charges_e": {"Ge161": 0.39, "H162": -0.04, "H163": -0.04, "mean of all atoms": 0.04}, "homo_lumo_gap_eV": {"r²SCAN+rVV10": 8.5, "HSE06-D3(BJ)": 8.66}}, {"state": "the path's start", "is": "a minimum", "energy_eV": -0.2, "lengths_Å": {"Ge161–Si11": 4.2, "Ge161–H159": 3.06, "H163–H162": 2.48, "Ge161–H162": 1.52, "Ge161–H163": 1.52, "Si11–H159": 1.49}, "stiff_vibrations_per_cm": [2141, 2158, 2162, 2165, 2171, 2175], "bonded_neighbours_Å": {"Si11": "H159 1.49, Si27 2.34, Si12 2.39, Ge23 2.38", "H159": "Si11 1.49", "Ge161": "H163 1.52, H162 1.52, H165 1.52, H164 1.52", "H162": "Ge161 1.52", "H163": "Ge161 1.52"}, "loewdin_charges_e": {"Si11": 0.17, "H159": -0.06, "Ge161": 0.36, "H162": -0.04, "H163": -0.04, "mean of all atoms": 0.03}, "gap_eV": {"r²SCAN+rVV10": 1.87, "HSE06-D3(BJ)": 2.29}, "dipole_e_Å": 0.25}, {"state": "saddle 1", "is": "a saddle", "energy_eV": 1.88, "lengths_Å": {"Ge161–Si11": 4.51, "Ge161–H159": 3.47, "H163–H162": 1.26, "Ge161–H162": 1.7, "Ge161–H163": 1.56, "Si11–H159": 1.49}, "angles_deg": {"H162–Ge161–Si11": 69, "H163–Ge161–Si11": 113, "H159–Si11–Ge161": 38, "H162–Ge161–H159": 57, "H163–Ge161–H159": 102, "Si11–H159–Ge161": 126, "Ge161–H162–H163": 61, "Ge161–H163–H162": 73}, "imaginary_wavenumber_per_cm": 1148, "stiff_vibrations_per_cm": [1596, 2055, 2097, 2130, 2160, 2177], "bonded_neighbours_Å": {"Si11": "H159 1.49, Si27 2.34, Si12 2.39, Ge23 2.38", "H159": "Si11 1.49", "Ge161": "H165 1.53, H164 1.53, H163 1.56, H162 1.70", "H162": "Ge161 1.70", "H163": "Ge161 1.56"}, "loewdin_charges_e": {"Si11": 0.17, "H159": -0.04, "Ge161": 0.05, "H162": 0.08, "H163": 0.09, "mean of all atoms": 0.03}, "gap_eV": {"r²SCAN+rVV10": 1.87, "HSE06-D3(BJ)": 2.29}, "dipole_e_Å": 0.27}, {"state": "intermediate 1", "is": "a minimum", "energy_eV": 0.94, "lengths_Å": {"Ge161–Si11": 4.37, "Ge161–H159": 3.66, "H163–H162": 0.74, "Ge161–H162": 3.07, "Ge161–H163": 3.11, "Si11–H159": 1.49}, "other_bonds_since_the_reactants": "Ge7–Ge161 and H151–Ge161 formed"}, {"state": "saddle 2", "is": "a saddle", "energy_eV": 1.33, "lengths_Å": {"Ge161–Si11": 4.23, "Ge161–H159": 3.17, "H163–H162": 0.79, "Ge161–H162": 2.02, "Ge161–H163": 1.93, "Si11–H159": 1.49}, "angles_deg": {"H162–Ge161–Si11": 114, "H163–Ge161–Si11": 136, "H159–Si11–Ge161": 37, "H162–Ge161–H159": 111, "H163–Ge161–H159": 133, "Si11–H159–Ge161": 126, "Ge161–H162–H163": 72, "Ge161–H163–H162": 85}, "imaginary_wavenumber_per_cm": 33, "stiff_vibrations_per_cm": [1892, 1917, 2150, 2161, 3686], "bonded_neighbours_Å": {"Si11": "H159 1.49, Si27 2.35, Si12 2.39, Ge23 2.38", "H159": "Si11 1.49", "Ge161": "H165 1.58, H164 1.58, H163 1.93", "H162": "H163 0.79", "H163": "H162 0.79, Ge161 1.93"}, "loewdin_charges_e": {"Si11": 0.17, "H159": -0.05, "Ge161": 0.1, "H162": 0.14, "H163": 0.1, "mean of all atoms": 0.03}, "gap_eV": {"r²SCAN+rVV10": 1.86, "HSE06-D3(BJ)": 2.29}, "dipole_e_Å": 0.27}, {"state": "intermediate 2", "is": "a minimum", "energy_eV": 0.92, "lengths_Å": {"Ge161–Si11": 3.0, "Ge161–H159": 1.83, "H163–H162": 0.74, "Ge161–H162": 4.78, "Ge161–H163": 4.53, "Si11–H159": 1.6}}, {"state": "intermediate 3", "is": "a minimum", "energy_eV": 1.01, "lengths_Å": {"Ge161–Si11": 2.73, "Ge161–H159": 1.67, "H163–H162": 0.74, "Ge161–H162": 3.17, "Ge161–H163": 3.19, "Si11–H159": 1.71}}, {"state": "saddle 3", "is": "a saddle", "energy_eV": 1.09, "lengths_Å": {"Ge161–Si11": 2.62, "Ge161–H159": 1.55, "H163–H162": 0.74, "Ge161–H162": 3.61, "Ge161–H163": 3.21, "Si11–H159": 2.37}, "angles_deg": {"H162–Ge161–Si11": 100, "H163–Ge161–Si11": 109, "H159–Si11–Ge161": 36, "H162–Ge161–H159": 163, "H163–Ge161–H159": 171, "Si11–H159–Ge161": 81, "Ge161–H162–H163": 53, "Ge161–H163–H162": 117}, "imaginary_wavenumber_per_cm": 449, "stiff_vibrations_per_cm": [2010, 2043, 2043, 2153, 4394], "bonded_neighbours_Å": {"Si11": "Si27 2.35, Si12 2.39, Ge23 2.39, Ge161 2.62", "H159": "Ge161 1.55", "Ge161": "H165 1.55, H164 1.55, H159 1.55, Si11 2.62", "H162": "H163 0.74", "H163": "H162 0.74"}, "loewdin_charges_e": {"Si11": 0.21, "H159": -0.02, "Ge161": 0.07, "H162": 0.03, "H163": 0.04, "mean of all atoms": 0.03}, "gap_eV": {"r²SCAN+rVV10": 1.85, "HSE06-D3(BJ)": 2.28}, "dipole_e_Å": 0.25}, {"state": "the path's end", "is": "a minimum", "energy_eV": -0.33, "lengths_Å": {"Ge161–Si11": 2.37, "Ge161–H159": 1.53, "H163–H162": 0.74, "Ge161–H162": 3.64, "Ge161–H163": 3.12, "Si11–H159": 3.21}, "stiff_vibrations_per_cm": [2116, 2130, 2132, 2155, 4392], "bonded_neighbours_Å": {"Si11": "Si27 2.34, Si12 2.39, Ge161 2.37, Ge23 2.39", "H159": "Ge161 1.53", "Ge161": "H159 1.53, H165 1.53, H164 1.53, Si11 2.37", "H162": "H163 0.74", "H163": "H162 0.74"}, "loewdin_charges_e": {"Si11": 0.06, "H159": -0.03, "Ge161": 0.24, "H162": 0.02, "H163": 0.04, "mean of all atoms": 0.03}, "gap_eV": {"r²SCAN+rVV10": 1.87, "HSE06-D3(BJ)": 2.29}, "dipole_e_Å": 0.23}, {"state": "the surface after the step", "is": "a minimum", "lengths_Å": {"Ge161–Si11": 2.37, "Ge161–H159": 1.53, "Si11–H159": 3.24}, "stiff_vibrations_per_cm": [2117, 2130, 2132, 2156], "bonded_neighbours_Å": {"Si11": "Si27 2.34, Si12 2.39, Ge161 2.37, Ge23 2.39", "H159": "Ge161 1.53", "Ge161": "H164 1.53, H159 1.53, H165 1.53, Si11 2.37"}, "loewdin_charges_e": {"Si11": 0.06, "H159": -0.03, "Ge161": 0.25, "mean of all atoms": 0.03}, "gap_eV": {"r²SCAN+rVV10": 1.87, "HSE06-D3(BJ)": 2.29}, "band_edges_from_the_vacuum_eV": {"r²SCAN+rVV10": {"highest_filled": -5.06, "lowest_empty": -3.2}, "HSE06-D3(BJ)": {"highest_filled": -5.28, "lowest_empty": -2.98}}, "dipole_e_Å": 0.23}, {"state": "the leaving gas", "is": "a molecule of H₂", "lengths_Å": {"H163–H162": 0.74}, "stiff_vibrations_per_cm": [4428], "bonded_neighbours_Å": {"H162": "H163 0.74", "H163": "H162 0.74"}, "loewdin_charges_e": {"H162": 0.04, "H163": 0.04, "mean of all atoms": 0.04}, "homo_lumo_gap_eV": {"r²SCAN+rVV10": 10.91, "HSE06-D3(BJ)": 11.49}}]}, "structures": {"about": "Positions in Å of the reacting groups and the atoms that hold them, with the vacuum along +z. The slab is periodic in its plane, so two bonded atoms may be printed a cell apart. The minima and saddles are r²SCAN+rVV10's.", "the path's start": "Si11 8.47 7.77 15.32; Si12 10.86 7.72 15.31; Ge23 7.81 5.80 14.14; Si27 7.85 9.63 14.03; H159 7.94 7.84 16.71; Ge161 5.75 6.25 18.14; H162 5.74 7.75 18.35; H163 4.50 5.64 18.76; H164 5.77 5.95 16.64; H165 6.99 5.65 18.78", "saddle 1": "Si11 8.46 7.77 15.32; Si12 10.85 7.72 15.31; Ge23 7.81 5.80 14.14; Si27 7.85 9.63 14.03; H159 7.93 7.84 16.71; Ge161 5.77 5.57 18.19; H162 5.58 7.25 18.35; H163 4.72 6.50 18.87; H164 5.81 5.91 16.70; H165 7.13 5.87 18.83", "saddle 2": "Si11 8.46 7.76 15.32; Si12 10.85 7.72 15.31; Ge23 7.81 5.79 14.14; Si27 7.85 9.62 14.04; H159 7.93 7.80 16.71; Ge161 6.06 5.62 18.07; H162 4.15 6.28 18.17; H163 4.19 5.59 18.54; H164 5.65 5.90 16.56; H165 6.10 7.16 18.41", "saddle 3": "Si11 8.45 7.77 15.33; Si12 10.84 7.72 15.30; Ge23 7.80 5.81 14.14; Si27 7.85 9.63 14.03; H159 8.55 9.04 17.33; Ge161 7.54 7.95 17.79; H162 5.30 5.12 17.84; H163 5.70 5.39 18.41; H164 8.27 6.62 17.49; H165 6.41 8.03 16.73", "the path's end": "Si11 8.45 7.77 15.33; Si12 10.85 7.72 15.30; Ge23 7.80 5.80 14.15; Si27 7.86 9.63 14.02; H159 8.52 9.16 18.22; Ge161 7.73 8.02 17.57; H162 5.28 5.36 17.17; H163 5.71 5.64 17.70; H164 7.98 6.75 18.37; H165 6.24 8.37 17.65"}, "notes_on_the_results": {"doubts": ["Another proposed path, which might be lower, came to nothing in DFT. A fragment took another site first."]}, "run_times": ["relaxations with the learned potential PET-MAD and D3(BJ) (160 atoms): 22 s on 8 vCPUs (Intel Xeon).", "search for the step's paths with the learned potential PET-MAD and D3(BJ) (165 atoms): 3,548 s on 16 vCPUs (AMD EPYC).", "r²SCAN+rVV10 relaxation in our DFT code, with the learned potential PET-MAD choosing the steps, 4 runs (160 to 165 atoms): 103 to 136 s each on 16 vCPUs (AMD EPYC).", "r²SCAN+rVV10 single point in our DFT code, with a search for lower electronic states, 12 runs (160 to 165 atoms): 210 to 292 s each on 16 vCPUs (AMD EPYC, Intel Xeon).", "r²SCAN+rVV10 relaxation of a molecule in our DFT code, with the learned potential PET-MAD choosing the steps, 2 runs (2 to 5 atoms): 18 to 23 s each on 8 vCPUs (AMD EPYC).", "r²SCAN+rVV10 single point of a molecule in our DFT code, with a search for lower electronic states, 2 runs (2 to 5 atoms): 19 to 23 s each on 8 vCPUs (AMD EPYC).", "r²SCAN+rVV10 search for saddles and their ends in our DFT code, with the learned potential PET-MAD choosing the steps (165 atoms): 10,499 s on 16 vCPUs (AMD EPYC).", "rev-vdW-DF2 single point of a molecule in our DFT code, with a search for lower electronic states, 2 runs (2 to 5 atoms): 11 to 19 s each on 8 vCPUs (AMD EPYC).", "RPBE single point of a molecule in our DFT code, with a search for lower electronic states, 2 runs (2 to 5 atoms): 6 to 14 s each on 8 vCPUs (AMD EPYC).", "HSE06-D3(BJ) single point of a molecule in our DFT code, with a search for lower electronic states, 2 runs (2 to 5 atoms): 16 to 19 s each on 8 vCPUs (AMD EPYC).", "ωB97M-V single point of a molecule in our DFT code, with a search for lower electronic states, 2 runs (2 to 5 atoms): 36 to 55 s each on 8 vCPUs (AMD EPYC).", "rev-vdW-DF2 single point in our DFT code, with a search for lower electronic states (160 atoms): 178 s on 16 vCPUs (AMD EPYC).", "RPBE single point in our DFT code, with a search for lower electronic states (160 atoms): 155 s on 16 vCPUs (AMD EPYC).", "HSE06-D3(BJ) single point in our DFT code, with a search for lower electronic states (160 atoms): 33 s on one H200.", "ωB97M-V single point in our DFT code, with a search for lower electronic states (160 atoms): 119 s on one H200.", "rev-vdW-DF2 single points on 6 structures in our DFT code, with a search for lower electronic states (165 atoms): 1,111 s on 16 vCPUs (AMD EPYC).", "RPBE single points on 6 structures in our DFT code, with a search for lower electronic states (165 atoms): 1,010 s on 16 vCPUs (AMD EPYC).", "HSE06-D3(BJ) single points on 6 structures in our DFT code, with a search for lower electronic states (165 atoms): 180 s on one H200.", "ωB97M-V single points on 6 structures in our DFT code, with a search for lower electronic states (165 atoms): 596 s on one H200.", "r²SCAN+rVV10 force constants by finite differences in our DFT code, 7 runs (160 to 165 atoms): 997 to 2,013 s each on 16 vCPUs (AMD EPYC).", "r²SCAN+rVV10 force constants by finite differences in our DFT code, 2 runs (2 to 5 atoms): 39 to 53 s each on 8 vCPUs (AMD EPYC).", "single points of a molecule or a capped cluster in HSE06-D3(BJ), ωB97M-V, r²SCAN+rVV10, in a triple-zeta basis, in our DFT code, 9 runs (2 to 19 atoms): 4 to 19 s each on 8 vCPUs (AMD EPYC).", "CCSD(T) of a molecule or a capped cluster in a triple-zeta basis, with MP2 in a quadruple-zeta one, in our DFT code, 3 runs (2 to 14 atoms): 4 to 50 s each on 8 vCPUs (AMD EPYC).", "CCSD(T) of a molecule or a capped cluster in a triple-zeta basis, with MP2 in a quadruple-zeta one, in our DFT code, 6 runs (17 to 19 atoms): 65 to 88 s each on 16 vCPUs (AMD EPYC)."]}